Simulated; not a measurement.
{"formula": "ZrSe2", "space_group": "R-3m", "property": "spin–orbit splittings at the band edges", "method": {"name": "r²SCAN with spin–orbit coupling", "program": "dft", "known_error": "In our tests on 11 semiconductors with no atom heavier than tellurium, r²SCAN's split-off energies were typically 5% under the measured ones (in Carrier and Wei, arXiv:cond-mat/0403409), while its gaps are usually too narrow, and its spin splittings have had only one test against measurement (Sakano et al., arXiv:1205.3005)."}, "notes": ["The bands, and so the gap, were made self-consistent with spin–orbit coupling, with no atom moved.", "The crystal has an inversion, which with time reversal keeps every level twofold, so no band's spins are split.", "Coordinates of k are in the reciprocal axes of the conventional cell."], "caution": "The crystal's structure or ground state is in some doubt; see the notes after the results.", "structure": {"cell": {"a": 3.792, "c": 19.043}, "sites": [["Zr", "3a", 0, 0, 0], ["Se", "6c", 0, 0, 0.2511]], "relaxed_in": "r²SCAN+rVV10", "starting_structure": "a calculated one from the Alexandria database"}, "values": {"r²SCAN_gap_without_the_coupling_eV": 0.57, "r²SCAN_gap_with_the_coupling_eV": 0.41, "valence_top_at": "Γ", "conduction_bottom_at": "zone-boundary point k = (0, 0.5, 1)", "valence_split_off_energy_eV": 0.47, "valence_spin_splitting_meV": 0, "valence_spin_splitting_coefficient_α_eV_Å": 0, "conduction_spin_splitting_meV": 0, "conduction_spin_splitting_coefficient_α_eV_Å": 0}, "measured": ["Measured on ZrSe2 (1T, P-3m1): band gap 1.2 eV.", "Measured on ZrSe2 (P-3m1): optical gap 1.2 eV (nominal composition, actually Se-deficient, optical measurements)."], "ground_state": {"method": "r²SCAN+rVV10", "program": "dft", "energy_above_hull_meV_per_atom": 10, "magnetic_order": "none"}, "notes_on_the_results": {"notes": ["Without the coupling, the valence edge at Γ has three levels within 99 meV. With it, the second pair of levels there lies 68 meV lower than the first, and the third 508 meV lower. That fits one threefold level which the crystal field has split, with a split-off energy of 466 meV, though the levels' orbitals weren't examined.", "Without the coupling, the conduction edge isn't a threefold level that lies clear of the other bands, so it gets no split-off energy.", "The remaining notes are on the crystal's structure and ground state.", "The crystal lies 10 meV per atom above another structure of this formula, one from the Materials Project in space group P-3m1.", "At its size, the gap in r²SCAN+rVV10 is typically 20 to 40% too narrow, by our tests, and can be under half the real one."]}, "run_times": {"this_property": ["r²SCAN single point, 2 runs (3 atoms): 2 s (108 k-points) and 4 s (500 k-points) on 4 vCPUs (AMD EPYC).", "r²SCAN single point with band energies, 2 runs (3 atoms, 256 k-points): 3 s (bands at 8 k-points) and 6 s (bands at 154 k-points) on 4 vCPUs (AMD EPYC).", "r²SCAN+SOC single point with band energies (3 atoms, 196 k-points, with a search for the band edges over many further k-points): 30 s on 4 vCPUs (AMD EPYC).", "Together these used 3.0 vCPU-minutes."]}}